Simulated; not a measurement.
{"formula": "Sr2MgGa2", "space_group": "C2/m", "property": "optical response and colour of a metal", "method": {"name": "r²SCAN", "program": "dft", "known_error": "In our tests on 21 metals, its reflectance near 633 nm missed the measured one by 4 percentage points in the median, but by 19 to 28 in copper, TiN and AuAl₂, and in an earlier test by 38 in VN."}, "notes": ["The spectrum is that of independent particles, without local fields or spin–orbit coupling. The free electrons' damping isn't calculated, but taken as 0.1 eV. The transitions between bands are smeared by 0.1 eV, and their lifetimes, which would smooth peaks and dips, are left out.", "A reflectance is a flat surface's at normal incidence, and the colour is that of its mirror reflection in daylight. They and ε are means over polarisations. The film is free-standing and has that mean ε, and the sunlight is AM1.5G. The sphere is far smaller than the wavelength, and a value for a range is a mean over photon energy. The dip is the lowest clear local minimum from 390 to 750 nm, and its place is only rough.", "The lowest plasmon is taken as the first energy at which ε₁ rises through zero with an ε₂ under 2, or under 5 if that zero is sharp. The strongest peak of energy loss can lie far higher. Over 8 eV ε₁ often grazes zero, so the plasmon can be many eV wide, and another zero could have counted. Its energy hasn't been tested against measurement."], "structure": {"cell": {"a": 11.604, "b": 4.858, "c": 11.678, "beta": 119.22}, "sites": [["Sr", "4i", -0.0012, 0, 0.1788], ["Sr", "4i", 0.1916, 0, 0.6088], ["Mg", "4i", 0.2757, 0, 0.1288], ["Ga", "4i", 0.3728, 0, 0.9385], ["Ga", "4i", 0.491, 0, 0.604]], "relaxed_in": "r²SCAN", "starting_structure": "a calculated one from the Alexandria database"}, "values": {"unscreened_plasma_energy_of_free_electrons_eV": 2.8, "least_unscreened_plasma_energy_over_polarisations_eV": 2.14, "polarisation_of_plasmon_and_onset": "in the direction in which the crystal conducts best", "lowest_plasmon_eV": 10.93, "interband_onset_eV": null, "reflectance_percent": {"450 nm": 52, "550 nm": 52, "633 nm": 53, "650 nm": 53}, "permittivity_at_633_nm": {"ε1": -2.1, "ε2": 17}, "dip_in_reflectance": {"wavelength_nm": 500, "reflectance_percent": 51}, "interband_ε2": {"0.5 eV": 41, "0.75 eV": 28, "1 eV": 26, "1.25 eV": 22, "1.5 eV": 20, "2 eV": 17, "3 eV": 9.7, "5 eV": 4.4}, "plasmonic_quality_−ε1/ε2_at_633_nm": 0.12, "colour_CIELAB": {"L*": 77, "a*": 2, "b*": 0, "C*": 2}, "sunlight_absorbed_by_an_opaque_piece_percent": 45, "daylight_through_a_10_nm_film_percent": 30, "width_of_hyperbolic_range_eV": 0.0, "absorption_of_a_small_sphere_in_water_um2_per_um3": {"400 to 700 nm": 20, "700 to 1350 nm": 6.9}, "mean_interband_ε2_from_800_to_2500_nm": 26}, "ground_state": {"method": "r²SCAN", "program": "dft", "energy_above_hull_meV_per_atom": 40, "magnetic_order": "none"}, "notes_on_the_results": {"notes": ["The free electrons' plasma energy is 2.80 eV (3.1 along b, 3.1 perpendicular to the bc plane and 2.1 along c). The plasmon is given for light polarised in the direction in which the crystal conducts best. That polarisation's ε₁ first rises through zero at 1.83 eV, but with an ε₂ of 13 that is too damped to count as a plasmon. The lowest zero that is sharp, or has little loss, is the plasmon at 10.93 eV.", "For light polarised in the direction in which the crystal conducts best, the ε₂ of the transitions between bands is already over 1 at 0.3 eV, the lowest energy that is looked at, so no onset is given. A clear window, in which it stays under 1 just above the plasmon, is looked for only where the plasmon lies under 5 eV.", "At 633 nm, by axis, ε is −6.0 + 17i along c, −0.33 + 22i perpendicular to the bc plane and 0.05 + 12i along b. Depending on the polarisation, the reflectance runs from 46 to 59%, a contrast of 13 points.", "The absorption of a small sphere of it in water has no strong, clear peak between 0.5 and 5 eV, but rises to 108 μm² per μm³ by 5 eV. The sphere's plasmon needs ε₁ near −3.5 and a small ε₂.", "From 0.55 eV to 1.99 eV, ε₁ is negative for one polarisation and positive for another, and that is the widest of several such stretches. But to count as hyperbolic it has to be larger in size than ε₂ in both, and no such range is 0.05 eV wide. Within that stretch it comes nearest at 0.84 eV, where ε is −8.8 + 28i at 52° from c and 9.1 + 29i at 22° from a."]}, "run_times": {"this_property": ["r²SCAN single point with independent-particle optics (10 atoms, 240 k-points, 120-point k-mesh for the optics, 156 bands, k·p interpolation between the k-points): 48 s on 16 vCPUs (AMD EPYC)."]}}